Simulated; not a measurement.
{"material": "amorphous As₅S₅₀Te₄₅", "nominal_atomic_percent": {"As": 5.0, "S": 50.0, "Te": 45.0}, "how_its_cells_were_made": "A learned potential (a NEP) cooled 6 melts of about 100 atoms (starting temperature 1200 K) at 0.7 K/ps, under 0.3 GPa, and another, PET-MAD, annealed them. VASP, in r²SCAN+rVV10 without spin, then relaxed each glass's atoms and volume at 0 K. The melts were cooled under a load, which was chosen to bring six trial glasses near their measured densities. So fast a quench leaves more disorder than a real glass has, and the composition may really crystallise or unmix.", "cell": "Number 3 of 6. One cell's values scatter about the glass's.", "atoms_in_the_cell": {"As": 4, "S": 50, "Te": 45}, "structure": {"method": "A learned potential's quench, last relaxed in r²SCAN+rVV10 by our DFT code.", "cubic_cell_side_angstrom": 14.414, "positions_angstrom": {"As": [[9.07, 6.09, 6.65], [3.83, 9.09, 2.71], [0.0, 1.92, 7.9], [10.3, 12.28, 12.95]], "S": [[0.16, 1.16, 10.12], [0.41, 3.46, 3.75], [13.47, 13.46, 12.37], [14.0, 6.43, 10.7], [10.14, 5.27, 1.82], [9.51, 8.3, 6.42], [9.11, 13.48, 0.06], [7.58, 8.94, 6.71], [13.28, 7.18, 2.14], [9.37, 7.4, 13.52], [7.12, 4.68, 3.48], [4.67, 9.11, 4.9], [11.72, 13.57, 8.46], [11.57, 14.15, 12.65], [9.16, 5.84, 8.96], [2.36, 12.08, 5.14], [7.28, 12.38, 0.08], [3.44, 5.99, 3.78], [14.36, 8.58, 1.19], [3.24, 13.67, 14.18], [13.96, 1.86, 4.71], [11.73, 10.1, 3.73], [7.53, 10.74, 13.36], [2.87, 4.55, 12.7], [5.81, 0.21, 5.59], [0.63, 7.69, 9.47], [5.62, 5.48, 8.58], [7.4, 3.12, 7.03], [1.21, 2.23, 0.47], [6.13, 1.91, 1.92], [2.53, 3.66, 10.9], [9.2, 9.29, 10.29], [4.97, 13.37, 10.89], [4.92, 10.29, 8.45], [2.59, 9.89, 14.15], [10.98, 1.92, 0.72], [5.71, 9.89, 1.9], [10.86, 2.12, 6.13], [0.02, 4.16, 8.0], [4.37, 6.89, 2.21], [6.2, 2.87, 11.31], [7.76, 3.09, 2.3], [5.44, 8.03, 13.38], [10.84, 1.4, 2.67], [1.97, 1.36, 6.92], [10.96, 3.85, 5.0], [11.21, 5.39, 6.34], [11.5, 4.6, 12.86], [5.21, 0.08, 7.59], [4.95, 2.82, 0.46]], "Te": [[10.53, 11.88, 2.54], [8.15, 5.48, 14.35], [6.99, 9.31, 4.12], [12.06, 10.75, 0.01], [6.6, 12.29, 4.87], [2.59, 7.89, 12.92], [11.96, 4.23, 0.73], [10.32, 11.59, 9.44], [7.35, 13.44, 10.85], [8.54, 1.21, 5.85], [2.36, 1.24, 11.29], [14.18, 12.55, 0.1], [8.57, 3.01, 11.77], [12.83, 10.07, 7.79], [4.17, 13.31, 1.96], [1.88, 12.52, 8.67], [5.8, 3.55, 5.29], [5.14, 1.31, 12.9], [8.98, 9.25, 0.59], [11.24, 8.02, 10.43], [13.17, 2.89, 11.63], [1.58, 11.8, 11.26], [14.18, 7.49, 13.05], [4.08, 2.25, 7.82], [9.47, 1.43, 9.66], [6.06, 6.03, 12.31], [7.74, 12.14, 8.48], [12.95, 0.27, 3.2], [2.15, 5.03, 7.1], [9.41, 12.56, 5.12], [11.56, 3.23, 9.44], [5.1, 9.39, 10.74], [2.9, 6.7, 9.22], [12.75, 12.57, 6.52], [2.61, 10.0, 7.8], [0.4, 11.04, 4.12], [10.99, 7.95, 2.83], [0.88, 4.58, 14.12], [2.22, 14.12, 3.75], [0.02, 8.87, 5.75], [7.09, 7.05, 9.49], [2.36, 2.71, 2.5], [4.12, 11.58, 12.6], [4.92, 6.3, 5.75], [12.81, 10.16, 11.12]]}}, "density": {"method": "The volume that VASP's r²SCAN+rVV10 gave after the learned potential's quench.", "known_error": "It was about 4% under the measured density in 32 chalcogenide glasses and films.", "g_per_cm3": 4.24}, "thermal_conductivity": {"method": "Calculated by the harmonic theory of Allen and Feldman, in r²SCAN+rVV10 without spin, by our plane-wave PAW DFT code. That relaxed the cell's atoms again at its volume, to 0.003 eV/Å, and found its force constants by perturbation theory, at 300 eV and Γ. They were interpolated to 4×4×4 wavevectors. The long-ranged forces of the Born charges are left out in this cell, where the filled and empty levels at that k-point, which may be a defect's, lie within 0.5 eV, and the levels there are smeared by 0.05 eV. A mode's diffusivity sums its couplings to the others by the heat flux, and we gave that sum's delta function a Gaussian's standard deviation of 0.39 meV, which is four spacings of the lower half of the modes. The modes have Bose–Einstein statistics, and the structure is frozen at every temperature. Anharmonicity, the long free paths of sound waves, any electrons' heat and a film's interfaces are left out.", "known_error": "It usually reads low, and it failed its check on changes. For about 35 chalcogenide glasses and films at room temperature, it gave a median of about 0.75 of the measured value, and 0.6 to 1.15 for eight in ten. Most bulk selenides read about 0.7, as did Ge₂Sb₂Te₅, the best-measured film, while one laboratory's films and two Te-rich glasses mostly read high. It followed the changes among bulk Ge–Ga–Se glasses, but among like tellurides it did worse than assuming none. Other temperatures are unchecked, and many such glasses soften or crystallise below 600 K.", "at_300_k_w_per_m_k": 0.144, "along_x_y_and_z_at_300_k_w_per_m_k": [0.149, 0.138, 0.145], "by_temperature_w_per_m_k": {"100 K": 0.133, "150 K": 0.14, "200 K": 0.142, "250 K": 0.143, "300 K": 0.144, "400 K": 0.145, "500 K": 0.145, "600 K": 0.145}}, "run_times": ["r²SCAN+rVV10 relaxation, perturbation theory and Allen–Feldman sums in our DFT code (99 atoms): 674 s on 16 vCPUs (AMD EPYC)."]}